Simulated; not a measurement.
{"formula": "CsKNbSeS2", "space_group": "P-1", "property": "effective masses", "method": {"name": "r²SCAN+rVV10 without spin–orbit coupling or phonons, as the bare bands' conductivity masses, averaged over each edge's carriers at 300 K", "program": "The DFT code and BoltzTraP2 26.3.1", "known_error": "We have no test on bands as narrow as its holes', whose masses depend strongly on the functional, and whose real carriers often hop as small polarons, while in our tests the electrons' masses of 12 semiconductors were 8% off HSE06's."}, "notes": ["A carrier's mass is the harmonic mean over directions.", "The distance to the next band is the least at one k-point, among the states within 0.1 eV of the edge.", "Values are capped at 50 mₑ. A heavier mass is only rough, and the interpolation's noise can make it far too light.", "Coordinates of k are in the reciprocal axes of the conventional cell.", "The remaining notes are on the crystal's structure and ground state.", "The gap in r²SCAN+rVV10 is typically 20 to 30% too narrow, by our tests."], "values": {"electron_mass_mₑ": 1.8, "electron_masses_by_direction_mₑ": {"at 7° from [1−1−1]": 0.94, "at 5° from a": 2.6, "at 12° from [01−1]": 4.0}, "electron_density_of_states_mass_mₑ": 2.0, "effective_density_of_conduction_states_at_300_K_per_cm3": 7.1e+19, "conduction_bottom_at": "Γ", "distance_to_the_next_conduction_band_eV": 0.38, "hole_mass_mₑ": 3.2, "hole_masses_by_direction_mₑ": {"along a": 1.1, "along [01−1]": 18, "at 7° from [1−1−1]": "over 50"}, "hole_density_of_states_mass_mₑ": 6.7, "effective_density_of_valence_states_at_300_K_per_cm3": 4.4e+20, "valence_top_at": "zone-boundary point k = (0.5, 0.5, 0)", "distance_to_the_next_valence_band_eV": 1.4}, "structure": {"cell": {"a": 7.226, "b": 7.825, "c": 8.576, "alpha": 75.8, "beta": 66.41, "gamma": 63.43}, "sites": [["Cs", "2i", 0.2116, 0.4116, 0.1859], ["K", "2i", 0.4254, 0.8251, 0.345], ["Nb", "2i", 0.1142, 0.9476, 0.8236], ["Se", "2i", 0.3027, 0.6219, 0.7438], ["S", "2i", 0.134, 0.1682, 0.597], ["S", "2i", 0.2604, -0.013, 0.01]], "relaxed_in": "r²SCAN+rVV10", "starting_structure": "a calculated one from the Open Quantum Materials Database"}, "ground_state": {"method": "r²SCAN+rVV10", "program": "dft", "energy_above_hull_meV_per_atom": 49, "magnetic_order": "none"}, "notes_on_the_results": {"notes": ["Holes, whose edge lies at the zone-boundary point k = (0.5, 0.5, 0): 1.15 mₑ along a, 18.5 along [01−1] and 100 at 7° from [1−1−1], with a harmonic mean of 3.21. Their density-of-states mass, with all bands and valleys, is 6.71 mₑ. At the edge's own wavevector, the next band lies 1.52 eV lower. Among the states within 0.1 eV of the edge, that vertical distance falls to about 1.40 eV."]}, "run_times": {"this_property": ["r²SCAN+rVV10 single point with band energies, 5 runs (12 atoms, 36 k-points): from 9 s (bands at 295 k-points) to 24 s (bands at 264 k-points) on 16 vCPUs, summing to 74 s.", "BoltzTraP2, band interpolation and Boltzmann transport (12 atoms, 4 bands, 590 irreducible k-points): 9 s on 4 vCPUs (AMD EPYC).", "Together these used 20 vCPU-minutes."]}}